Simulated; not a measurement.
{"formula": "Zn3In2Se6", "space_group": "R3", "property": "point defect", "of": {"defect": "Dy on In's site", "site": ["In", "3a", 0, 0, 0.1632]}, "method": {"name": "HSE06 supercell at one k-point, with the atoms held where r²SCAN+rVV10 left them after a search in PBEsol, and corrected for its size, with the 4f electrons of Dy held in the core, as many as Dy³⁺ has", "program": "VASP 6.6.1, with our DFT code for the band gap and the permittivities, and pydefect 0.10.1 for the correction", "known_error": "This sort of defect wasn't checked systematically, but donors' levels deeper than 0.1 eV were 0.3 eV from measured ones on average, and anion vacancies' 0.5 eV; any level at which the 4f shell of Dy gains or loses an electron is missing, and so is any charge that needs one."}, "notes": ["Charges from +2 to −2 were calculated, in a supercell of 55 atoms whose images lie 10.4 Å apart. There, at one mean-value k-point, away from Γ, VASP relaxed 17 defect structures with PBEsol, and then, with r²SCAN+rVV10, the best at each charge that the defect held. A relaxation stops, often at its first step in the second functional, once it is predicted to gain under 4 meV more in the first or 8 meV in the second, and that gain is counted. One that runs out of steps may have up to 50 meV left. The size correction (after Kumagai and Oba) uses a static permittivity of 9.7 to 11.1 by axis. Of two sites it is on the one that is lowest at a charge of 0, by 0.24 eV in PBEsol. Its other charges were started only there, and on another site its levels may differ.", "VASP then ran HSE06 on one of the defect's structures and on the perfect cell, with the atoms held. Those are the states that were stable in r²SCAN or might become so, and the hybrid hasn't tested any other charge. The valence-band top is the perfect cell's highest level, moved by r²SCAN's step from its k-point to the true top, and the gap of 1.9 eV is HSE06's by our DFT code.", "The 4f electrons of Dy are held in the core, so any band edge, level or trapping that they would bring is left out.", "An electron that might trap itself beside it wasn't sought. Only the nearest neighbours are listed, so longer bonds may be left out.", "The remaining notes are on the crystal's structure and ground state.", "The gap in r²SCAN+rVV10 is typically 20 to 30% too narrow, by our tests."], "structure": {"cell": {"a": 6.956, "c": 19.848}, "sites": [["Zn", "9b", 0.0016, 0.3139, 0], ["In", "3a", 0, 0, 0.1632], ["In", "3a", 0, 0, 0.4964], ["Se", "3a", 0, 0, 0.2957], ["Se", "3a", 0, 0, 0.6279], ["Se", "3a", 0, 0, 0.9503], ["Se", "9b", 0.0363, 0.3699, 0.456]], "relaxed_in": "r²SCAN+rVV10", "starting_structure": "a calculated one, made by putting other elements into a structure from the Materials Project or the Crystallography Open Database and relaxing it with the learned potential PET-OMat"}, "values": {"host_band_gap_eV": 1.88, "stable_charges": [0], "transition_levels": []}, "ground_state": {"method": "r²SCAN+rVV10", "program": "our DFT code", "energy_above_hull_meV_per_atom": 19, "magnetic_order": "none"}, "notes_on_the_results": {"notes": ["The defect is neutral at every Fermi level, with no level found in the gap. No positive state was found to be stable in the gap. No negative state was found to be stable in the gap.", "Counting from the valence-band top, the study from r²SCAN+rVV10's energies, in the same gap, has no level in the gap.", "At a charge of 0, it has 5 Se at 2.73 to 3.02 Å, where In had 4 Se at 2.58 to 2.63 Å, and lies 0.7 Å off the site."]}, "run_times": {"this_property": ["Our DFT code, r²SCAN single point, 2 runs (11 atoms): 11 s (50 k-points) and 24 s (162 k-points) on 4 vCPUs (AMD EPYC).", "Our DFT code, r²SCAN single point with band energies, 4 runs (11 atoms): from 11 s (50 k-points, bands at 3 k-points) to 28 s (81 k-points, bands at 4 k-points) on 4 vCPUs, summing to 77 s.", "Our DFT code, HSE06 single point (11 atoms, 4×4×4 k-mesh): 53 s on 16 vCPUs (AMD EPYC).", "Our DFT code, r²SCAN DFPT Γ-point phonons, permittivity and Born charges with their ground state (11 atoms, 98 k-points, further k-points of its own for the field's response): 72 s on 16 vCPUs (AMD EPYC).", "pydefect, finite-size charge corrections, 15 runs: 2 to 4 s each on 4 vCPUs (AMD EPYC), summing to 43 s.", "Its runs, timed or not, include those on the perfect crystal, and the semilocal search for the defect's structures."]}}